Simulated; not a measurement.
{"formula": "Tl3Pb2NpSe6", "space_group": "C2/m", "property": "Mössbauer parameters", "of": {"nucleus": "237Np"}, "method": {"name": "r²SCAN+rVV10", "program": "dft", "known_error": "In our tests its isomer shifts missed 6 measured ones by 6 mm/s on average, of a range of 92."}, "notes": ["The parameters are for atoms at rest. They are calculated with harder PAW data than usual. Velocities are for the γ ray of 59.54 keV. The coupling is eQVzz, for the ground level's tabulated quadrupole moment Q of +3886 mb (Stone, IAEA, INDC(NDS)-0833, 2021).", "The isomer shift is against NpAl₂, from the density at the nucleus by a straight line that is fitted to the measured shifts of 6 sites. So few sites, of which only one is in a metal, make the known error itself unsure. The one of Np(VI) was missed by 16 mm/s when it was left out of the fit. We haven't compared this nucleus's calculated couplings with measured ones.", "Spin–orbit coupling is left out, which can move the gradients at and beside Tl, Pb and Np. In our tests it moved some heavy elements' by next to nothing, and Bi's in Bi₂Se₃ by over half.", "The gradients are those of the magnetic state, whose order, uneven filling of the orbitals or slight distortion can give a site a gradient or an asymmetry that the structure's symmetry forbids.", "The remaining notes are on the crystal's structure and ground state.", "A partly filled 5f shell has several states in r²SCAN, and a calculation can end in one that is up to 0.1 eV per atom above the lowest, with another gap and another ranking of the magnetic orders.", "The ground state's moments on neptunium are the spins alone, without the orbital moments that spin–orbit coupling brings. The real moments on neptunium, and their order, may be quite different, or they may vanish.", "r²SCAN puts the filled 5f levels of neptunium too high and the empty ones too low, so the real gap may be much wider than r²SCAN's.", "r²SCAN+rVV10 can choose the wrong magnetic order, or give one to a crystal that really has none."], "caution": "The crystal's structure or ground state is in some doubt; see the notes after the results.", "values": {"sites": {"Np": {"isomer_shift_mm_per_s": -11, "quadrupole_coupling_mm_per_s": null}}}, "structure": {"cell": {"a": 7.51, "b": 12.854, "c": 7.798, "beta": 108.42}, "sites": [["Tl", "2a", 0, 0, 0], ["Tl", "4g", 0, 0.3269, 0], ["Pb", "4h", 0, 0.1638, 0.5], ["Np", "2d", 0, 0.5, 0.5], ["Se", "4i", 0.2714, 0, 0.7259], ["Se", "8j", 0.2221, 0.3472, 0.7118]], "relaxed_in": "r²SCAN+rVV10", "starting_structure": "a calculated one from the Alexandria database"}, "ground_state": {"method": "r²SCAN+rVV10", "program": "dft", "energy_above_hull_meV_per_atom": 21, "magnetic_order": "antiferromagnetic"}, "notes_on_the_results": {"notes": ["At Np the calculation gives a quadrupole coupling eQVzz of +8.45 mm/s, from Vzz = +4.32 at 74° to its shortest bond (to Se) and η = 0.24, with Vzz in 10²¹ V/m².", "No quadrupole coupling is given as a value, since the f shell may be partly filled, and this calculation can't be relied on for which of its orbitals are filled.", "No hyperfine field is given, since at Np it usually comes mostly from the 5f electrons' orbital moment, which needs spin–orbit coupling.", "The remaining notes are on the crystal's structure and ground state.", "In its magnetic order, a distortion shifts atoms by up to 0.02 Å, which is averaged out in the structure that is given.", "The ground state's band edges weren't searched for again with spin–orbit coupling, so its gap with that may be too wide."]}, "run_times": {"this_property": ["r²SCAN+rVV10 single point with electric field gradients (24 atoms, 75 k-points, spin-polarised, 800 eV cutoff): 17 min on 32 vCPUs (Intel Xeon)."]}}